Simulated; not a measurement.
{"formula": "K2RhS2", "space_group": "Immm", "property": "magnetic ground state among collinear orders", "method": {"name": "r²SCAN", "program": "dft", "known_error": "On insulators without a U in our tests, it told rightly whether a magnet has a net moment or is an antiferromagnet in 124 of 135, missed measured ordered moments by 0.4 μB on average, and gave an order to 9 of 22 that really have none. Its competing phases and elements may have used any of our builds. Put on one zero, their energies agreed within 0.13 meV per atom in nine of ten, but about one magnetic run in fifty ended in another state."}, "notes": ["The moments are spins alone, and a site's is that within a sphere whose radius is about 0.4 of its atom's shortest bond."], "caution": "Some of these results are doubtful; see the notes after them.", "values": {"magnetic_order": "antiferromagnetic", "kind_of_order_is_decided_in_this_method": true, "net_moment_μB_per_formula_unit": 0.0, "site_moments_μB": {"Rh": [0.48, -0.48], "S": [0.09, -0.09, 0.06, -0.06]}, "list_of_orders": [{"order": "spins opposed in none of the Rh–Rh pairs at 3.60 Å, half at 6.16 Å and all at 7.16 Å (0.6 μB on Rh)", "energy_meV_per_magnetic_atom": -0.8}, {"order": "parallel spins (0.6 μB on Rh)", "energy_meV_per_magnetic_atom": 0}, {"order": "spins opposed in none of the Rh–Rh pairs at 3.60 Å, 1/4 at 6.16 Å and half at 7.16 Å (0.6 μB on Rh)", "energy_meV_per_magnetic_atom": 0.3}, {"order": "spins opposed in none of the Rh–Rh pairs at 3.60 Å, half at 6.16 Å and none at 7.16 Å (0.6 μB on Rh)", "energy_meV_per_magnetic_atom": 1.1}, {"order": "the ground state's order (spins opposed in half of the Rh–Rh pairs at 3.60 Å, half at 6.16 Å and all at 7.16 Å)", "energy_meV_per_magnetic_atom": 2.0}]}, "structure": {"cell": {"a": 3.606, "b": 7.151, "c": 9.35}, "sites": [["K", "4i", 0, 0, 0.3125], ["Rh", "2b", 0, 0.5, 0.5], ["S", "4g", 0, 0.2111, 0]], "relaxed_in": "r²SCAN", "starting_structure": "a calculated one from the Alexandria database"}, "ground_state": {"method": "r²SCAN", "program": "dft", "energy_above_hull_meV_per_atom": 30}, "notes_on_the_results": {"notes": ["By their coarse meshes of k-points, the list's energies can be several meV off.", "Spins are opposed in half of the Rh–Rh pairs at 3.61 Å.", "This is the lowest state found from 12 collinear starts. The list's distances and energies, per Rh, are from rougher runs with fewer k-points, on the structure relaxed from parallel spins. With the two compared states relaxed and with the full k-points, this state lies 6.6 meV per Rh below parallel spins. The order that is lowest in the list ends 7.1 meV per Rh above this one. The list leaves out further states, from +1.3 up.", "In its magnetic order, a distortion strains the crystal by up to 0.3% and shifts atoms by up to 0.01 Å, which is averaged out in the structure that is given. Before that averaging, Rh has 4 S at 2.33 to 2.38 Å.", "Calculated moments can open a gap as narrow as this crystal's in one that is really a metal, as r²SCAN's do in TaSe₂, though a real gap may also be wider.", "The ground state leaves out spin–orbit coupling, which is strong on Rh, and can change or remove the moments, and with them the order and any gap."]}}